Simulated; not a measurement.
{"material": "amorphous SiO₂/largely crystalline HfO₂ with an oxide layer of 75% Ba and 25% Ti", "family": "dipole layers between amorphous silica and largely crystalline hafnia", "design": {"dopant": "Ba", "codopant": "Ti", "share": 25}, "added_cations_1e14_per_cm2": {"Ba": 5.44, "Ti": 1.81}, "method": "Learned potentials made this structure. NEP89 quenched the two films, and PET-MAD relaxed them, and then, with every mass set to 25 u, melted the middle of the stack at 5000 K, held it at 3200 K for 4.5 ps, cooled it to 1400 K in 9 ps and then to 100 K, and relaxed it. r²SCAN at 500 eV (PAW, Γ point, dipole correction) then relaxed it for up to 12 steps, towards 0.12 eV/Å. Atoms tagged 0 stayed where the potentials put them, and those tagged 2 moved as one body. The undoped stacks' and crystalline oxides' values were calculated beforehand in the DFT code, with the same PAW files. A threshold shift is the vacuum step of a blank, which is the same stack with a layer of HfO₂, less this stack's.", "check_against_measurements": "This method missed its check: for six elements, differences between mean shifts were 0.32 V off, where 0.25 was allowed and predicting no change gives 0.44. That supports a large change's direction, and not its size. The other quantities are unchecked. No measured shift was compared for Ba. Measured with Ti alone, in other stacks: about +0.25 V for 1 nm of its oxide (Maeng et al., Applied Physics Letters 96, 082905, 2010).", "limits": "There is no silicon channel, gate metal or fixed charge, and the layer was put at the interface by hand. The potentials have no explicit long-range electrostatics. PET-MAD's energies favour large dipoles more than r²SCAN's do, so it probably exaggerates differences between layers. The slab's free faces can set its gap. The melt's height is fixed by an assumed volume for each oxide, which the added thickness mostly repeats.", "note": "This is one small glass. Its step scatters from glass to glass by 0.6 to 1.2 V, depending on the layer, so only the mean of many is a prediction. A state's shares are as the DFT code divides it among the atoms, and another division would give other shares.", "zero_of_the_shifts": "The blank only adds HfO₂ to HfO₂, which should shift nothing, yet its vacuum step lies 0.26 ± 0.05 V from that of the stack with no layer, for an unknown cause. So the zero of these shifts is unsure by about that much, and those from the blank were mostly more negative than the measured ones.", "threshold_shift_of_all_cells_V": {"mean": -1.033, "standard_error": 0.081, "cells": 127, "mean_from_the_stack_with_no_layer": -0.768}, "r2SCAN": {"vacuum_step_hafnia_less_silica_eV": -1.095, "slab_gap_eV": 4.063, "highest_filled_state_shares": {"O": 0.92, "Si": 0.01, "Hf": 0.03, "Ba": 0.04, "Ti": 0.0}, "lowest_empty_state_shares": {"O": 0.22, "Si": 0.0, "Hf": 0.08, "Ba": 0.02, "Ti": 0.68}, "threshold_shift_V": -0.904, "largest_force_left_eV_per_angstrom": 0.117, "dopants": {"Ba": {"effective_coordination_number": 5.63, "oxygen_bond_angstrom": 2.709, "share_of_its_oxygens_on_Si": 0.55, "share_of_its_oxygens_on_Hf": 0.48}, "Ti": {"effective_coordination_number": 4.27, "oxygen_bond_angstrom": 1.852, "share_of_its_oxygens_on_Si": 0.25, "share_of_its_oxygens_on_Hf": 0.5}}, "Si_O_Si_bridges": 43, "oxygens_on_one_Si": 10, "O_O_bonds": 0}, "HSE06_on_that_structure": {"vacuum_step_hafnia_less_silica_eV": -1.238, "slab_gap_eV": 5.087}, "structure_from_the_learned_potentials": {"cell_angstrom": [10.5, 10.5, 30.0], "elements": "O O O O Si O O Si O O O Si O O Si O O Si O O O O O O O O O O Si O Si O Si O O Si O Si O O O O Si O Si O O Si O O Si Si Si O O Si O O O O O Si Si O Si Si O Si Si Si O O O O O O O O O O O Hf Hf O Hf Hf O O O O O O O O O O O O O Hf O Hf O Hf O O O Hf O O O O Hf O O O O O Hf O Hf O Hf Hf Hf Hf Hf Hf Hf Hf O O O Hf Hf O O Hf O O O Hf O Hf O Ba O O Ba O O Ti Ba O O O O Ti Ba Ba O Ba", "tags": "101111010100111100110011010010011000100010010101010101110000000101001001112111112221212111222121222222121211122211112212112111112122122222221112111111111111111111", "positions_angstrom": [[1.439, 1.968, 10.075], [8.316, 8.392, 5.654], [4.902, 4.564, 12.484], [0.385, 8.883, 15.352], [1.371, 3.348, 13.136], [8.045, 3.614, 11.794], [6.318, 6.711, 5.475], [2.613, 1.691, 11.165], [1.421, 1.264, 5.729], [6.467, 0.732, 10.398], [6.534, 1.057, 6.154], [5.37, 5.598, 6.167], [4.518, 9.428, 10.528], [4.296, 5.119, 9.829], [7.821, 0.045, 11.082], [10.492, 2.871, 12.332], [9.181, 1.003, 5.795], [1.27, 0.757, 9.026], [7.529, 10.422, 12.629], [9.003, 1.204, 10.92], [0.269, 9.429, 5.93], [5.67, 9.144, 5.962], [8.181, 5.875, 13.177], [3.311, 7.476, 9.266], [2.613, 5.385, 7.77], [6.652, 5.693, 10.892], [7.86, 4.992, 8.331], [8.038, 2.604, 7.512], [5.094, 5.483, 11.213], [3.978, 0.631, 5.93], [2.709, 4.539, 6.386], [9.127, 5.818, 10.588], [3.676, 8.074, 10.724], [3.137, 3.019, 6.683], [5.168, 0.045, 8.227], [8.206, 8.943, 8.554], [1.193, 9.88, 9.865], [0.126, 0.5, 6.312], [1.202, 4.577, 5.793], [2.591, 0.856, 8.099], [1.43, 2.345, 14.426], [9.595, 8.329, 7.975], [6.825, 8.054, 6.236], [4.507, 6.998, 11.606], [2.78, 1.459, 6.598], [4.049, 1.467, 10.416], [8.992, 4.563, 5.992], [7.986, 5.301, 11.721], [10.44, 6.802, 6.001], [2.438, 3.368, 17.028], [10.389, 5.257, 6.474], [1.323, 9.596, 11.482], [3.793, 6.082, 8.61], [2.226, 0.37, 12.025], [9.618, 3.473, 9.769], [9.306, 1.919, 17.373], [3.939, 5.173, 5.498], [8.042, 10.459, 7.988], [7.034, 8.044, 7.865], [0.086, 0.824, 7.925], [4.993, 6.322, 7.567], [9.786, 8.22, 6.36], [7.77, 4.099, 6.982], [8.143, 9.193, 10.162], [9.235, 4.966, 9.201], [5.033, 0.284, 9.814], [6.305, 4.276, 6.323], [5.329, 0.082, 6.604], [9.323, 2.771, 11.179], [7.97, 1.132, 6.877], [10.423, 5.112, 8.109], [2.337, 8.297, 11.616], [2.078, 5.175, 18.937], [9.643, 0.147, 20.942], [5.74, 7.134, 24.471], [9.665, 6.994, 20.816], [4.709, 3.834, 20.665], [10.283, 3.683, 20.879], [4.382, 10.23, 20.826], [4.709, 8.501, 18.747], [8.503, 1.883, 22.708], [1.783, 8.88, 24.097], [4.369, 0.131, 22.998], [6.665, 2.751, 15.086], [9.616, 3.633, 22.998], [3.484, 6.896, 17.574], [5.781, 5.378, 22.515], [7.347, 5.01, 19.303], [9.69, 0.485, 16.711], [4.464, 7.286, 20.885], [8.182, 7.129, 24.523], [2.93, 0.13, 24.522], [3.254, 5.381, 22.71], [5.04, 2.478, 17.965], [0.489, 7.133, 24.469], [1.517, 10.23, 20.012], [5.74, 3.63, 24.473], [0.532, 8.879, 22.512], [2.93, 3.63, 24.525], [1.782, 5.38, 24.097], [8.181, 0.13, 24.521], [7.035, 8.88, 24.098], [9.795, 1.865, 18.915], [1.783, 1.878, 24.097], [2.282, 2.489, 19.82], [0.531, 5.381, 22.511], [1.978, 0.48, 16.758], [3.0, 8.871, 19.994], [1.641, 7.489, 20.526], [3.253, 1.882, 22.709], [8.505, 8.88, 22.708], [8.502, 5.382, 22.707], [5.702, 5.585, 20.281], [10.107, 5.797, 15.866], [10.072, 5.51, 18.644], [7.491, 7.376, 17.352], [8.181, 3.632, 24.525], [5.781, 1.872, 22.515], [0.687, 5.52, 20.356], [0.53, 1.872, 22.513], [3.577, 3.581, 18.833], [7.056, 7.27, 20.368], [7.033, 1.879, 24.099], [5.932, 8.917, 20.418], [8.45, 6.717, 18.971], [0.573, 1.788, 20.391], [0.755, 4.829, 17.039], [0.619, 9.52, 17.082], [4.368, 3.632, 23.001], [10.497, 8.903, 20.39], [2.93, 7.13, 24.523], [5.781, 8.878, 22.515], [9.862, 8.517, 18.557], [9.619, 0.132, 22.996], [7.033, 5.38, 24.099], [3.253, 8.881, 22.708], [0.49, 3.632, 24.467], [4.368, 7.132, 22.998], [5.74, 0.132, 24.471], [0.489, 0.131, 24.469], [6.266, 10.476, 16.193], [6.155, 8.856, 17.274], [4.626, 5.501, 18.554], [9.619, 7.131, 22.996], [2.247, 8.421, 18.078], [7.82, 4.943, 15.762], [7.691, 2.133, 17.409], [4.791, 7.604, 16.27], [10.454, 7.009, 13.634], [10.016, 3.192, 16.646], [6.895, 9.845, 19.0], [2.542, 1.922, 15.89], [7.018, 2.054, 19.9], [0.024, 9.341, 12.304], [2.343, 5.998, 16.288], [4.241, 1.75, 15.365], [2.675, 2.91, 12.19], [5.974, 1.792, 16.42], [9.645, 0.476, 14.074], [3.662, 6.148, 14.088], [1.509, 4.891, 13.433], [5.593, 2.059, 12.955]]}, "structure_after_r2SCAN": {"cell_angstrom": [10.5, 10.5, 30.0], "elements": "O O O O Si O O Si O O O Si O O Si O O Si O O O O O O O O O O Si O Si O Si O O Si O Si O O O O Si O Si O O Si O O Si Si Si O O Si O O O O O Si Si O Si Si O Si Si Si O O O O O O O O O O O Hf Hf O Hf Hf O O O O O O O O O O O O O Hf O Hf O Hf O O O Hf O O O O Hf O O O O O Hf O Hf O Hf Hf Hf Hf Hf Hf Hf Hf O O O Hf Hf O O Hf O O O Hf O Hf O Ba O O Ba O O Ti Ba O O O O Ti Ba Ba O Ba", "tags": "101111010100111100110011010010011000100010010101010101110000000101001001112111112221212111222121222222121211122211112212112111112122122222221112111111111111111111", "positions_angstrom": [[1.432, 1.981, 10.06], [8.316, 8.392, 5.654], [4.875, 4.628, 12.506], [0.216, 9.017, 15.344], [1.351, 3.442, 13.078], [8.035, 3.621, 11.797], [6.318, 6.711, 5.475], [2.619, 1.737, 11.142], [1.421, 1.264, 5.729], [6.469, 0.749, 10.395], [6.534, 1.057, 6.154], [5.37, 5.598, 6.167], [4.509, 9.468, 10.522], [4.27, 5.121, 9.837], [7.81, 0.048, 11.086], [10.494, 2.922, 12.276], [9.181, 1.003, 5.795], [1.27, 0.757, 9.026], [7.514, 10.404, 12.629], [8.993, 1.209, 10.936], [0.269, 9.429, 5.93], [5.67, 9.144, 5.962], [8.125, 5.92, 13.146], [3.319, 7.488, 9.255], [2.613, 5.385, 7.77], [6.639, 5.651, 10.851], [7.86, 4.992, 8.331], [8.038, 2.604, 7.512], [5.084, 5.501, 11.207], [3.978, 0.631, 5.93], [2.709, 4.539, 6.386], [9.125, 5.811, 10.59], [3.691, 8.102, 10.703], [3.137, 3.019, 6.683], [5.168, 0.045, 8.227], [8.206, 8.943, 8.554], [1.212, 9.887, 9.87], [0.126, 0.5, 6.312], [1.202, 4.577, 5.793], [2.591, 0.856, 8.099], [1.364, 2.478, 14.392], [9.595, 8.329, 7.975], [6.825, 8.054, 6.236], [4.551, 7.038, 11.564], [2.78, 1.459, 6.598], [4.056, 1.516, 10.391], [8.992, 4.563, 5.992], [7.964, 5.301, 11.706], [10.44, 6.802, 6.001], [2.289, 3.518, 17.036], [10.389, 5.257, 6.474], [1.363, 9.632, 11.488], [3.793, 6.082, 8.61], [2.269, 0.41, 12.011], [9.587, 3.462, 9.743], [9.189, 2.133, 17.332], [3.939, 5.173, 5.498], [8.042, 10.459, 7.988], [7.034, 8.044, 7.865], [0.086, 0.824, 7.925], [4.993, 6.322, 7.567], [9.786, 8.22, 6.36], [7.77, 4.099, 6.982], [8.136, 9.199, 10.16], [9.235, 4.966, 9.201], [5.034, 0.318, 9.809], [6.305, 4.276, 6.323], [5.329, 0.082, 6.604], [9.304, 2.78, 11.163], [7.97, 1.132, 6.877], [10.423, 5.112, 8.109], [2.368, 8.327, 11.624], [1.945, 5.375, 18.926], [9.508, 0.421, 20.902], [5.604, 7.41, 24.43], [9.519, 7.252, 20.776], [4.562, 4.087, 20.644], [10.161, 3.946, 20.837], [4.22, 10.474, 20.767], [4.569, 8.733, 18.681], [8.366, 2.158, 22.667], [1.646, 9.155, 24.056], [4.233, 0.407, 22.956], [6.523, 2.969, 15.069], [9.48, 3.909, 22.956], [3.381, 7.099, 17.506], [5.645, 5.653, 22.474], [7.206, 5.232, 19.305], [9.617, 0.705, 16.694], [4.323, 7.545, 20.836], [8.046, 7.405, 24.482], [2.794, 0.406, 24.48], [3.117, 5.657, 22.668], [4.923, 2.705, 17.947], [0.353, 7.408, 24.428], [1.346, 10.466, 19.889], [5.604, 3.906, 24.431], [0.396, 9.155, 22.471], [2.794, 3.906, 24.484], [1.646, 5.656, 24.056], [8.045, 0.406, 24.48], [6.898, 9.155, 24.057], [9.66, 2.15, 18.877], [1.646, 2.154, 24.056], [2.173, 2.675, 19.811], [0.394, 5.657, 22.47], [1.907, 0.595, 16.68], [2.844, 9.117, 19.909], [1.491, 7.753, 20.475], [3.117, 2.158, 22.667], [8.368, 9.156, 22.667], [8.366, 5.657, 22.666], [5.552, 5.84, 20.248], [10.045, 5.978, 15.816], [9.937, 5.75, 18.596], [7.371, 7.58, 17.311], [8.045, 3.908, 24.483], [5.644, 2.148, 22.474], [0.546, 5.78, 20.312], [0.394, 2.147, 22.472], [3.447, 3.787, 18.825], [6.902, 7.524, 20.314], [6.897, 2.154, 24.058], [5.77, 9.174, 20.364], [8.309, 6.949, 18.947], [0.432, 2.045, 20.354], [0.645, 5.015, 17.021], [0.486, 9.686, 17.055], [4.231, 3.908, 22.96], [10.338, 9.164, 20.353], [2.794, 7.406, 24.481], [5.645, 9.154, 22.473], [9.71, 8.742, 18.528], [9.483, 0.407, 22.955], [6.897, 5.656, 24.058], [3.117, 9.156, 22.666], [0.354, 3.908, 24.426], [4.232, 7.408, 22.957], [5.604, 0.407, 24.429], [0.353, 0.407, 24.428], [6.116, 10.686, 16.144], [6.035, 9.065, 17.228], [4.495, 5.714, 18.516], [9.483, 7.407, 22.954], [2.103, 8.592, 18.007], [7.739, 5.117, 15.738], [7.573, 2.324, 17.367], [4.688, 7.786, 16.207], [10.383, 7.104, 13.579], [9.878, 3.408, 16.594], [6.752, 10.07, 18.936], [2.442, 2.083, 15.886], [6.93, 2.362, 19.87], [0.055, 9.412, 12.304], [2.28, 6.13, 16.244], [4.135, 1.956, 15.341], [2.661, 2.964, 12.157], [5.851, 2.006, 16.406], [9.636, 0.578, 14.039], [3.625, 6.295, 14.048], [1.481, 4.992, 13.338], [5.55, 2.112, 12.967]]}, "run_times": ["melt and quench of 2 cells with the learned potential PET-MAD, 64 runs (162 atoms): 2,388 to 5,431 s each on 4 vCPUs (AMD EPYC, Intel Xeon).", "r²SCAN relaxation, 127 runs (162 atoms): 102 to 823 s each on 16 vCPUs (AMD EPYC, Intel Xeon).", "HSE06 single point, 4 runs (162 atoms): 502 to 1,070 s each on 16 vCPUs (AMD EPYC, Intel Xeon)."]}